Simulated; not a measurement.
{"material": "HfO2 with Sr on 3.12% of the cation sites and compensating vacancies on 1.56% of the O sites, as a (111) film at -3% biaxial strain", "series": ["Fluorite oxides with 1 Sr on cation sites and 1 anion vacancy, in a cell of 32 formula units, as a (111) film at -3% strain: the host changes", "HfO2 with 1 Sr on cation sites and 1 anion vacancy, in a cell of 32 formula units, as a (111) film: the strain changes", "HfO2 with 1 X on cation sites and 1 anion vacancy, in a cell of 32 formula units, as a (111) film at -3% strain: the element X changes"], "method": "Plane-wave PAW DFT in our DFT code, with static nuclei, in a neutral periodic cell of 32 formula units, Hf31SrO63. Structures were searched with the learned potential PET-MAD, which also proposed the steps, and relaxed on r²SCAN+rVV10's forces at the k-point (¼, ¼, ¼). Values in r²SCAN, PBEsol and LDA are each relaxed again in that functional, on its own lattice, and HSE06's are single points on the r²SCAN+rVV10 structures. Energies, gaps and charges are taken on four k-points that include Γ, after a search for lower electronic states, which also tries spin in the main method, and in the others if the gap is narrow. A gap is between the last filled and the first empty level there, a defect's included. The smooth cutoff is centred at 570 eV, or 510 eV in HSE06. The film is a bulk cell with no surfaces, whose plane is held at this strain from the same composition's stress-free polar phase (positive is tensile). It can stretch and shear out of that plane. The polar phase's long axis is a, its polar and spacer layers alternate along b, and its polar axis is c. Space groups are those of the pure oxides. Each phase was tested for a plateau by relaxing its atoms further, towards 0.001 eV/Å, and then its cell if they moved, and any fall of over 0.5 meV per formula unit was kept. The cations are in one fixed quasi-random arrangement. Coordinations are Hoppe's effective ones, with their weighted bond lengths. PET-MAD tried each compensating vacancy or guest anion on each site in turn, separately in each stress-free phase. The search for the tetragonal phase leans against forms in which Hf and Zr lose their eighth bond, and of two searches for a sevenfold phase, one that keeps it whole is preferred to one that half collapses. Each rival phase is clamped to the same plane, in the lowest of the orientations that fit it best. The polar phase has the film's named orientation, and is listed again in its own lowest one, which is the fair match for its rivals. Lattices are in the first one's axes. The orientations that are tried follow the pure phase's shape and symmetry, so with dopants or vacancies an untried one can lie lower. The other methods keep the main one's orientations, which needn't be their lowest, as the functionals differ in how far they favour a denser one. A phase that wasn't found may last in an orientation that fits less well. Two cells' levels are lined up by the mean electrostatic potential at their O atoms. There is no vibrational, surface or interface energy.", "known_errors": ["The checks against measurements give mean differences, for r²SCAN+rVV10 unless another method is named. Our marks were set beforehand. A value's is in brackets, and changes between compositions or stresses have to be within 50% of their size, with 80% going the right way.", "The polar phase's lattice constants, against measured ones of HfO2 with Ce, Y or Zr and of ZrO2: 0.6% off on 16 values (mark 1%). This met our marks.", "The HSE06 gap, against a film of Hf0.5Zr0.5O2: 6% too high on 1 value (mark 10%). This met our marks.", "The tetragonal phase's energy over the monoclinic's at 0 K, against the heats of that change in hot HfO2 and ZrO2: 28% too high on 2 values (mark 30%); the change is 98% off. This missed our marks.", "Whether the dopants with which one lab found a high remanent polarisation (Y, La, Sr, Ba, Nd, Sm and Er) favour polar over monoclinic HfO2, at 6.25%, more than those with a low one (Al, Ga, In, Mg, Co and Ni): 42 of 42 pairs go the right way. This met our marks. The order within either group wasn't tested.", "Which way HfO2's phases move with more Y, Sr, Ba, Mg or Ce, against experiment: 5 of 6 go the right way. This met our marks. The wrong one is Mg's.", "Other dopants weren't checked, nor the effects of vacancies or strain.", "VASP's r²SCAN+rVV10 differs by 6% on 23 energies (of 36 meV per formula unit on average).", "In undoped crystals, on 33 energies (of 47 meV per formula unit on average), the differences from the RPA are 6% for r²SCAN+rVV10, 33% for r²SCAN, 13% for PBEsol, 35% for LDA and 50% for HSE06.", "A doped cell's stress-free phases are searched twice, the second time harder. So a lower form may remain.", "Another quasi-random arrangement of the dopants changed 84 energies between phases by 24% on average, and 28 meV per formula unit at most."], "doubts": ["Some of these results are doubtful; see the notes after them."], "lowest_of_these": {"note": "In r²SCAN+rVV10 a cell that isn't counted as its phase lies lower still: the monoclinic start's end and the Pbcn start's end."}, "phases": {"polar orthorhombic (Pca2₁)": {"search": "PET-MAD relaxed 17 starts, of which 17 kept this phase, and r²SCAN+rVV10 refined 1.", "lowest_sites_found": [{"what": "anion vacancy", "bonded_sites": ["Hf", "Hf", "Sr"], "nearest_dopant_A": 2.1}]}, "monoclinic (P2₁/c)": {"search": "PET-MAD relaxed 2 starts, of which 0 kept this phase, and r²SCAN+rVV10 refined 1.", "not_found": "In r²SCAN+rVV10 it relaxed to a structure nearer to the tetragonal phase. It ended 0.36 Å rms from the pure tetragonal phase, with 1 atom over 0.7 Å from its sites, and 44% of the way to the monoclinic phase. That end lies at -41.9 meV per formula unit from the polar phase."}, "antipolar orthorhombic (Pbca)": {"search": "PET-MAD relaxed 19 starts, of which 19 kept this phase, and r²SCAN+rVV10 refined 2.", "lowest_sites_found": [{"what": "anion vacancy", "bonded_sites": ["Hf", "Hf", "Sr"], "nearest_dopant_A": 2.0}]}, "tetragonal (P4₂/nmc)": {"search": "PET-MAD relaxed 19 starts, of which 17 kept this phase, and r²SCAN+rVV10 refined 1.", "lowest_sites_found": [{"what": "anion vacancy", "bonded_sites": ["Hf", "Hf", "Hf", "Sr"], "nearest_dopant_A": 2.1}]}, "non-polar orthorhombic (Pbcn)": {"search": "PET-MAD relaxed 2 starts, of which 0 kept this phase, and r²SCAN+rVV10 refined 1.", "not_found": "In r²SCAN+rVV10 it relaxed to a structure nearer to the tetragonal phase. It ended 0.34 Å rms from the pure tetragonal phase, with 1 atom over 0.7 Å from its sites, and 38% of the way to the monoclinic phase. That end lies at -41.2 meV per formula unit from the polar phase."}, "best-oriented polar": {"search": "PET-MAD relaxed 21 starts, of which 19 kept this phase, and r²SCAN+rVV10 refined 2."}}, "notes_on_the_results": {"doubts": ["The cell that is listed as tetragonal is so only on average. It has distorted with the cell's own period, and only 11% of the Hf and Zr that could have eight bonds keep them. An undistorted tetragonal phase would lie higher."]}, "run_times": ["one phase's search with PET-MAD, and its r²SCAN+rVV10 relaxations in our DFT code, 10 runs (95 atoms): 397 to 3,605 s each on 4 vCPUs (AMD EPYC).", "tighter r²SCAN+rVV10 relaxations of the phases in our DFT code, 5 runs (95 atoms): 61 to 190 s each on 8 vCPUs (AMD EPYC, Intel Xeon).", "one phase's r²SCAN+rVV10 relaxations in our DFT code as a clamped film, with starts and steps from PET-MAD, 6 runs (95 atoms): 158 to 294 s each on 8 vCPUs (AMD EPYC, Intel Xeon).", "r²SCAN+rVV10 single points in our DFT code, with a search for lower electronic states and Bader charges (95 atoms): 1,608 s on 8 vCPUs (AMD EPYC).", "the phases, bands and saddle relaxed again in r²SCAN, in our DFT code, with steps from PET-MAD (95 atoms): 1,662 s on 8 vCPUs (AMD EPYC).", "tighter r²SCAN relaxations of the phases in our DFT code (95 atoms): 342 s on 8 vCPUs (AMD EPYC 9755).", "r²SCAN single points in our DFT code, with a search for lower electronic states (95 atoms): 1,281 s on 8 vCPUs (AMD EPYC 9755).", "the phases, bands and saddle relaxed again in PBEsol, in our DFT code, with steps from PET-MAD (95 atoms): 1,155 s on 8 vCPUs (AMD EPYC).", "tighter PBEsol relaxations of the phases in our DFT code (95 atoms): 116 s on 8 vCPUs (AMD EPYC).", "PBEsol single points in our DFT code, with a search for lower electronic states (95 atoms): 274 s on 8 vCPUs (AMD EPYC 9755).", "the phases, bands and saddle relaxed again in LDA, in our DFT code, with steps from PET-MAD (95 atoms): 1,203 s on 8 vCPUs (AMD EPYC).", "tighter LDA relaxations of the phases in our DFT code (95 atoms): 217 s on 8 vCPUs (AMD EPYC 9755).", "LDA single points in our DFT code, with a search for lower electronic states (95 atoms): 233 s on 8 vCPUs (AMD EPYC 9755).", "HSE06 single points in our DFT code, with a search for lower electronic states, 4 runs (95 atoms): 14 to 68 s each on one H100."]}